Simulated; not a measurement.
{"material": "amorphous SiO₂/largely crystalline HfO₂ with an oxide layer of 50% Ce and 50% Li", "family": "dipole layers between amorphous silica and largely crystalline hafnia", "design": {"dopant": "Li", "codopant": "Ce", "share": 50}, "added_cations_1e14_per_cm2": {"Ce": 3.63, "Li": 3.63}, "method": "Learned potentials made this structure. NEP89 quenched the two films, and PET-MAD relaxed them, and then, with every mass set to 25 u, melted the middle of the stack at 5000 K, held it at 3200 K for 4.5 ps, cooled it to 1400 K in 9 ps and then to 100 K, and relaxed it. r²SCAN at 500 eV (PAW, Γ point, dipole correction) then relaxed it for up to 12 steps, towards 0.12 eV/Å. Atoms tagged 0 stayed where the potentials put them, and those tagged 2 moved as one body. The undoped stacks' and crystalline oxides' values were calculated beforehand in the DFT code, with the same PAW files. A threshold shift is the vacuum step of a blank, which is the same stack with a layer of HfO₂, less this stack's.", "check_against_measurements": "This method missed its check: for six elements, differences between mean shifts were 0.32 V off, where 0.25 was allowed and predicting no change gives 0.44. That supports a large change's direction, and not its size. The other quantities are unchecked. No measured shift was compared for Ce. No measured shift was compared for Li.", "limits": "There is no silicon channel, gate metal or fixed charge, and the layer was put at the interface by hand. The potentials have no explicit long-range electrostatics. PET-MAD's energies favour large dipoles more than r²SCAN's do, so it probably exaggerates differences between layers. The slab's free faces can set its gap. The melt's height is fixed by an assumed volume for each oxide, which the added thickness mostly repeats.", "note": "This is one small glass. Its step scatters from glass to glass by 0.6 to 1.2 V, depending on the layer, so only the mean of many is a prediction. A state's shares are as the DFT code divides it among the atoms, and another division would give other shares.", "zero_of_the_shifts": "The blank only adds HfO₂ to HfO₂, which should shift nothing, yet its vacuum step lies 0.26 ± 0.05 V from that of the stack with no layer, for an unknown cause. So the zero of these shifts is unsure by about that much, and those from the blank were mostly more negative than the measured ones.", "threshold_shift_of_all_cells_V": {"mean": -0.729, "standard_error": 0.064, "cells": 121, "mean_from_the_stack_with_no_layer": -0.467}, "r2SCAN": {"vacuum_step_hafnia_less_silica_eV": -0.007, "slab_gap_eV": 0.312, "highest_filled_state_shares": {"O": 0.96, "Si": 0.0, "Hf": 0.04, "Li": 0.0, "Ce": 0.0}, "lowest_empty_state_shares": {"O": 0.04, "Si": 0.0, "Hf": 0.0, "Li": 0.0, "Ce": 0.96}, "threshold_shift_V": -0.767, "largest_force_left_eV_per_angstrom": 0.255, "dopants": {"Ce": {"effective_coordination_number": 4.57, "oxygen_bond_angstrom": 2.212, "share_of_its_oxygens_on_Si": 0.63, "share_of_its_oxygens_on_Hf": 0.53}, "Li": {"effective_coordination_number": 3.4, "oxygen_bond_angstrom": 2.023, "share_of_its_oxygens_on_Si": 0.47, "share_of_its_oxygens_on_Hf": 0.73}}, "Si_O_Si_bridges": 40, "oxygens_on_one_Si": 16, "O_O_bonds": 0}, "structure_from_the_learned_potentials": {"cell_angstrom": [10.5, 10.5, 28.0], "elements": "O O O O O O Si O O O O Si O Si O O O O O O Si Si O O O Si O O Si Si O O Si O O O Si Si O O O Si O Si O Si O O O O O Si Si Si O O Si Si O Si O Si O Si O O O Si O O O Si O O O Hf O O O Hf Hf Hf O O O Hf Hf O O O O O O O O O O O Hf O O Hf O Hf O Hf O O Hf Hf O O Hf O O Hf Hf Hf O O O O O Hf Hf Hf O O O O O O Hf O O O Hf Hf O O Hf Hf O O Li O O Ce Li O O O Ce O O Li Ce Li O O O Ce", "tags": "100011010110110101000100011010111101001101001011100110001101101100100010121122221211212212122221111112212112212121122112222121111212211211122212111111111111111111", "positions_angstrom": [[0.493, 0.628, 13.677], [0.661, 9.747, 7.983], [6.392, 0.08, 5.718], [7.056, 6.276, 7.608], [10.248, 1.75, 11.346], [6.564, 4.343, 9.432], [3.548, 4.322, 8.23], [7.918, 10.249, 14.159], [1.014, 5.761, 5.36], [2.294, 8.031, 9.392], [5.119, 10.135, 9.989], [2.032, 4.522, 5.659], [3.248, 6.917, 11.555], [5.159, 9.04, 8.798], [0.21, 8.219, 5.865], [8.648, 1.964, 9.25], [8.786, 9.761, 6.708], [3.532, 5.486, 9.363], [6.623, 9.384, 8.132], [3.448, 2.837, 8.877], [7.683, 5.137, 8.539], [2.82, 9.702, 16.987], [4.848, 4.446, 7.26], [6.923, 8.059, 5.782], [3.56, 4.6, 5.007], [10.187, 6.437, 9.326], [6.284, 5.132, 12.005], [0.083, 6.417, 7.771], [2.346, 9.296, 8.357], [8.781, 2.547, 7.732], [4.977, 7.618, 9.66], [9.876, 5.173, 14.988], [3.264, 7.539, 13.156], [7.067, 4.846, 15.347], [0.452, 0.403, 5.605], [1.12, 3.874, 18.81], [10.4, 6.648, 6.161], [6.131, 1.59, 6.285], [0.819, 5.6, 10.138], [2.321, 1.129, 11.769], [1.228, 3.154, 5.21], [0.726, 5.52, 11.781], [7.602, 1.926, 6.845], [0.953, 1.858, 6.171], [10.011, 7.936, 9.905], [5.069, 4.354, 5.654], [8.724, 5.778, 9.58], [2.022, 7.398, 14.176], [7.784, 3.073, 11.405], [2.431, 1.623, 6.78], [10.278, 2.245, 7.225], [0.792, 0.716, 12.099], [8.706, 1.808, 10.872], [3.51, 1.493, 7.973], [5.62, 2.829, 5.333], [5.017, 1.381, 7.439], [7.775, 9.819, 12.6], [6.388, 3.855, 10.982], [8.871, 6.285, 5.675], [3.47, 6.999, 9.955], [0.57, 9.705, 11.493], [7.275, 6.494, 6.016], [3.883, 8.844, 7.673], [10.203, 8.355, 11.464], [2.263, 4.556, 7.271], [8.531, 4.134, 7.6], [7.958, 0.504, 11.484], [10.399, 9.663, 6.537], [6.222, 5.468, 5.261], [3.064, 0.186, 8.782], [0.425, 7.095, 12.185], [7.186, 9.444, 6.597], [8.907, 2.689, 14.023], [4.184, 10.362, 22.981], [5.536, 6.467, 17.123], [10.416, 2.008, 15.131], [9.42, 2.716, 20.979], [7.68, 7.922, 22.935], [7.686, 10.365, 22.983], [5.931, 3.963, 22.563], [6.03, 1.025, 18.413], [7.683, 1.305, 21.458], [7.475, 6.919, 19.278], [8.713, 4.498, 18.826], [4.182, 2.67, 22.93], [9.611, 2.754, 18.862], [4.186, 6.55, 21.457], [9.433, 0.186, 21.169], [1.948, 6.063, 16.794], [4.181, 5.113, 22.989], [3.992, 8.915, 17.735], [2.426, 2.709, 20.978], [0.686, 5.109, 22.993], [9.428, 7.963, 20.978], [5.935, 0.187, 21.166], [6.346, 9.669, 18.608], [1.392, 9.017, 16.878], [10.032, 8.312, 14.939], [0.573, 6.708, 15.529], [9.471, 6.534, 17.037], [0.665, 1.368, 19.268], [5.936, 9.215, 22.555], [5.929, 2.713, 20.975], [5.528, 7.801, 18.607], [7.681, 5.114, 22.993], [9.343, 7.425, 18.841], [6.575, 3.688, 17.637], [0.676, 2.667, 22.934], [9.43, 3.964, 22.568], [8.807, 9.385, 15.95], [5.935, 5.434, 21.173], [4.29, 1.472, 19.357], [7.683, 6.553, 21.463], [4.044, 6.509, 19.347], [1.993, 4.803, 12.488], [2.437, 9.212, 22.556], [0.687, 6.547, 21.461], [5.242, 4.621, 16.624], [4.645, 1.098, 13.818], [2.442, 7.959, 20.971], [7.676, 2.671, 22.936], [4.19, 7.92, 22.929], [9.435, 5.437, 21.181], [2.288, 5.578, 18.611], [4.183, 1.301, 21.456], [3.629, 1.712, 15.514], [0.683, 6.626, 19.348], [9.865, 0.527, 16.268], [1.833, 2.492, 15.246], [0.692, 7.918, 22.927], [6.246, 9.268, 12.537], [2.435, 5.431, 21.171], [9.434, 9.216, 22.561], [3.714, 9.072, 12.957], [8.756, 8.588, 12.165], [0.684, 10.358, 22.986], [8.484, 4.754, 16.826], [2.489, 2.342, 18.806], [9.878, 4.741, 12.129], [2.431, 0.183, 21.167], [0.682, 1.299, 21.46], [2.432, 3.963, 22.563], [4.383, 3.645, 14.973], [5.936, 7.962, 20.971], [5.943, 7.282, 11.815], [5.396, 1.111, 16.509], [6.854, 8.734, 16.034], [5.524, 9.614, 14.83], [0.265, 10.277, 17.884], [7.847, 1.642, 19.201], [9.582, 3.074, 16.822], [2.643, 0.869, 17.367], [4.352, 0.49, 11.766], [9.221, 9.114, 17.936], [5.09, 2.962, 11.374], [1.274, 9.419, 14.705], [4.053, 4.479, 12.97], [6.777, 4.042, 19.478], [3.596, 3.883, 17.857], [3.318, 10.068, 15.435], [4.452, 6.532, 13.685], [8.329, 4.538, 13.499]]}, "structure_after_r2SCAN": {"cell_angstrom": [10.5, 10.5, 28.0], "elements": "O O O O O O Si O O O O Si O Si O O O O O O Si Si O O O Si O O Si Si O O Si O O O Si Si O O O Si O Si O Si O O O O O Si Si Si O O Si Si O Si O Si O Si O O O Si O O O Si O O O Hf O O O Hf Hf Hf O O O Hf Hf O O O O O O O O O O O Hf O O Hf O Hf O Hf O O Hf Hf O O Hf O O Hf Hf Hf O O O O O Hf Hf Hf O O O O O O Hf O O O Hf Hf O O Hf Hf O O Li O O Ce Li O O O Ce O O Li Ce Li O O O Ce", "tags": "100011010110110101000100011010111101001101001011100110001101101100100010121122221211212212122221111112212112212121122112222121111212211211122212111111111111111111", "positions_angstrom": [[0.758, 0.888, 13.63], [0.661, 9.747, 7.983], [6.392, 0.08, 5.718], [7.056, 6.276, 7.608], [10.249, 1.675, 11.276], [6.578, 4.365, 9.442], [3.548, 4.322, 8.23], [8.196, 10.416, 14.189], [1.014, 5.761, 5.36], [2.298, 8.025, 9.323], [5.124, 10.133, 9.977], [2.032, 4.522, 5.659], [3.27, 6.951, 11.469], [5.146, 9.068, 8.764], [0.21, 8.219, 5.865], [8.618, 1.952, 9.237], [8.786, 9.761, 6.708], [3.543, 5.478, 9.354], [6.623, 9.384, 8.132], [3.448, 2.837, 8.877], [7.683, 5.137, 8.539], [3.232, 10.081, 16.868], [4.848, 4.446, 7.26], [6.923, 8.059, 5.782], [3.56, 4.6, 5.007], [10.203, 6.471, 9.334], [6.491, 5.226, 12.025], [0.083, 6.417, 7.771], [2.354, 9.309, 8.321], [8.781, 2.547, 7.732], [4.974, 7.617, 9.536], [10.144, 5.427, 14.842], [3.465, 7.755, 12.938], [7.414, 5.027, 15.275], [0.452, 0.403, 5.605], [1.583, 4.323, 18.71], [10.4, 6.648, 6.161], [6.131, 1.59, 6.285], [0.879, 5.669, 10.117], [2.368, 1.18, 11.534], [1.228, 3.154, 5.21], [0.807, 5.5, 11.747], [7.602, 1.926, 6.845], [0.953, 1.858, 6.171], [10.03, 7.949, 9.979], [5.069, 4.354, 5.654], [8.746, 5.785, 9.57], [2.31, 7.491, 14.002], [7.81, 3.068, 11.41], [2.431, 1.623, 6.78], [10.278, 2.245, 7.225], [0.892, 0.76, 12.032], [8.706, 1.787, 10.854], [3.51, 1.493, 7.973], [5.62, 2.829, 5.333], [5.017, 1.381, 7.439], [7.847, 9.897, 12.691], [6.472, 3.944, 11.008], [8.871, 6.285, 5.675], [3.495, 7.013, 9.871], [0.61, 9.674, 11.649], [7.275, 6.494, 6.016], [3.876, 8.895, 7.609], [10.216, 8.344, 11.55], [2.263, 4.556, 7.271], [8.531, 4.134, 7.6], [7.928, 0.505, 11.485], [10.399, 9.663, 6.537], [6.222, 5.468, 5.261], [3.064, 0.186, 8.782], [0.345, 7.012, 12.267], [7.186, 9.444, 6.597], [9.096, 2.83, 14.041], [4.718, 10.826, 22.842], [6.23, 6.609, 17.14], [10.742, 2.336, 15.032], [9.954, 3.179, 20.84], [8.214, 8.386, 22.796], [8.22, 10.828, 22.844], [6.465, 4.427, 22.424], [6.528, 1.571, 18.293], [8.216, 1.768, 21.319], [8.012, 7.375, 19.154], [9.034, 4.886, 18.658], [4.715, 3.133, 22.791], [10.097, 3.207, 18.76], [4.72, 7.013, 21.318], [9.967, 0.649, 21.03], [2.307, 6.412, 16.638], [4.714, 5.576, 22.85], [4.606, 9.234, 17.16], [2.96, 3.173, 20.839], [1.22, 5.573, 22.854], [9.962, 8.427, 20.839], [6.469, 0.65, 21.027], [6.678, 10.156, 18.453], [1.84, 9.409, 17.098], [10.546, 8.668, 14.895], [0.896, 6.919, 15.357], [9.894, 6.91, 16.901], [1.155, 1.806, 19.123], [6.469, 9.678, 22.416], [6.463, 3.176, 20.836], [6.178, 8.193, 18.457], [8.215, 5.578, 22.854], [9.888, 7.835, 18.732], [6.839, 3.735, 17.599], [1.21, 3.131, 22.795], [9.964, 4.428, 22.429], [9.274, 9.691, 15.915], [6.468, 5.897, 21.034], [4.786, 1.964, 19.214], [8.217, 7.016, 21.324], [4.561, 7.045, 19.156], [2.125, 4.877, 12.455], [2.971, 9.675, 22.417], [1.221, 7.01, 21.322], [5.672, 4.861, 16.576], [4.867, 1.404, 13.697], [2.976, 8.422, 20.832], [8.209, 3.134, 22.797], [4.724, 8.384, 22.79], [9.968, 5.901, 21.042], [2.781, 6.034, 18.465], [4.717, 1.764, 21.317], [3.944, 2.037, 15.371], [1.211, 7.056, 19.211], [10.263, 0.882, 16.206], [2.184, 2.843, 15.064], [1.225, 8.381, 22.788], [6.323, 9.372, 12.823], [2.968, 5.895, 21.032], [9.968, 9.679, 22.422], [3.641, 9.303, 12.622], [8.754, 8.601, 12.234], [1.218, 10.822, 22.847], [8.903, 5.151, 16.687], [2.952, 2.777, 18.722], [10.081, 4.525, 12.019], [2.965, 0.647, 21.028], [1.216, 1.763, 21.321], [2.966, 4.426, 22.424], [4.721, 3.996, 14.883], [6.47, 8.425, 20.832], [6.214, 7.442, 12.306], [5.791, 1.387, 16.324], [7.347, 8.919, 16.204], [5.88, 9.922, 15.201], [0.686, 10.71, 17.897], [8.388, 2.029, 19.088], [10.027, 3.482, 16.709], [3.177, 1.256, 17.263], [4.442, 0.626, 11.759], [9.665, 9.521, 17.884], [5.092, 3.202, 11.402], [1.676, 9.763, 14.527], [4.193, 4.743, 12.936], [7.179, 4.474, 19.389], [4.016, 4.332, 17.761], [3.504, 10.435, 15.254], [4.779, 6.878, 13.421], [8.515, 4.639, 13.404]]}, "run_times": ["melt and quench of 2 cells with the learned potential PET-MAD, 64 runs (162 atoms): 2,129 to 5,358 s each on 4 vCPUs (AMD EPYC, Intel Xeon).", "r²SCAN relaxation, 128 runs (162 atoms): 332 to 5,263 s each on 16 vCPUs (AMD EPYC, Intel Xeon).", "HSE06 single point, 4 runs (162 atoms): 456 to 1,578 s each on 16 vCPUs (AMD EPYC, Intel Xeon)."]}